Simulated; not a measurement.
{"title": "C₂H₂(g) → C₂H₂*, at two neighbouring atoms of a step's edge (bare Si and bare Si) on otherwise H-covered Si(001)-2×1 with unrebonded SB steps", "sort": "addition to dangling bonds", "process": "epitaxy on Si from the vapour, or its doping, pretreatment or contamination", "equation": "C₂H₂(g) → C₂H₂*", "surface": "H-covered Si(001)-2×1 with unrebonded SB steps: a strip of the top layer, three dimers long, that repeats every eight surface spacings. The steps cross its dimer rows, and each atom of their edges keeps a dangling bond. Each dangling bond bears H, except at the reacting site. The site is two neighbouring atoms of a step's edge (Si and Si), which are bare. What it costs to uncover a site isn't counted. In the equation, * marks a group on the surface.", "molecules": ["acetylene"], "series": [{"series": "addition to dangling bonds, as the face changes (reaction: C₂H₂(g) → C₂H₂*; crystal: Si; cover of the other sites: H)", "what_changes": "the face", "here": "(001)-2×1 with unrebonded SB steps, at two neighbouring atoms of a step's edge (bare Si and bare Si)"}, {"series": "addition to dangling bonds, as the reaction changes (crystal: Si; face: (001)-2×1 with unrebonded SB steps; cover of the other sites: H; at two neighbouring atoms of a step's edge (bare Si and bare Si))", "what_changes": "the reaction", "here": "C₂H₂(g) → C₂H₂*"}], "method": {"slab": "The slab has 7 atomic layers, and was built at the bulk's r²SCAN+rVV10 lattice constants. Its lowest two layers are held, as is the underside's ending of H. The top's reconstruction and cover were chosen, and weren't tested against others. For this record DFT relaxed all but the 128 held atoms of the slab's 302 (Si₂₀₄H₉₈), in a periodic cell of 15.37 by 30.75 Å at 90° (4.73 nm²) that is 25 Å high.", "dft": "Plane-wave PAW DFT in our DFT code, with a cutoff of 510 eV (around which the plane waves fade out), the single k-point (0.25, 0.25), Gaussian smearing of 0.02 eV and a dipole correction. Each gas is one molecule in a box, at the same cutoff. Structures were converged on r²SCAN+rVV10's own forces, to 0.03 eV/Å unless a doubt says otherwise, by our optimiser, in which a learned potential only chooses the next point. Each energy is then a single point with a search for lower electronic states, magnetic ones included. The values in HSE06-D3(BJ), rev-vdW-DF2 and RPBE are such single points on r²SCAN+rVV10's structures, and not those methods' own minima or saddles. RPBE has no dispersion term, so can put a state that dispersion binds, as it does a large adsorbed molecule, far too high.", "search": "Paths were searched with the potential PET-MAD (PET-MAD-S 1.6, learned from r²SCAN without spin), with D3(BJ) added. From 1 choice of reacting atoms it relaxed 96 poses with the bonds half made, tried to climb from 3 of them to saddles, and drove the bonds from 10 other starts, and found 10 paths, repeats included. DFT puts this surface lowest with parallel spins on its two bare atoms, but the potential knows no spin and searched on the closed shell's structure, so a radical's route could have been missed. 2 of the lowest paths were then tried in DFT. The record gives one that runs downhill from the gas if there is one, and otherwise the lowest, preferring those without side reactions. Each saddle has a negative curvature in DFT, and was followed down on both sides. A lower path, or another reaction altogether, may exist. Any barrier between the gas and the path's start wasn't searched for in DFT.", "zero_point_terms": "They are harmonic, from the vibrations of 13 atoms at and around the reacting bonds, with all the others held. Each is for r²SCAN+rVV10's own states, and needn't suit a method whose value is between others.", "warnings": "The optimiser's points go through the program's interface for dynamics, which can warn of a trajectory's energy whenever the search jumps to an unrelated structure. A real change of electronic state at a given structure shows against its single point, and is then listed as a doubt."}, "known_errors": ["This sort of step missed our check against measurements. Against the measured activation energy of acetylene's sticking on Si(001), with zero-point terms added and the lowest of our mechanisms, r²SCAN+rVV10 was 0.50 eV too low (311% of its size). On the same structures the error was 0.48 eV (302%) in HSE06-D3(BJ), 0.41 eV (255%) in rev-vdW-DF2, 0.01 eV (6%) in RPBE. An apparent activation energy of sticking is only a rough measure of the saddle's energy from the gas.", "In 94 random steps of this kind, a second search with two to four times the tries found a path more than 0.1 eV lower, or one with no barrier, in 6, where barriers averaged 1.0 eV. Six slower ones hadn't ended, and neither search can find a mechanism that wasn't among its routes.", "On our structures, mostly of non-metals, VASP's single points repeated 133 of r²SCAN+rVV10's barriers to 0.008 eV on average (1% of their mean size), and 159 reaction energies to 0.012 eV (1%). A finer k-mesh moved such values by under 0.01 eV on average (under 1%), and by 0.17 eV at most.", "Energies are electronic ones, extrapolated to no smearing, with no zero-point, thermal or entropy terms and no spin–orbit coupling. They hold for this slab and coverage, and the slab's size wasn't varied for this case."], "doubts": ["Some of these results are doubtful; see the notes after them."], "reacting_bonds": {"site_and_mechanism": "one C atom bonds to each site", "bonds_to_form": ["C303–Si27", "C304–Si28"]}, "outcome": "One saddle was found on the path.", "values": [{"quantity": "barrier"}, {"quantity": "saddle's energy from the gas"}, {"quantity": "reverse barrier"}, {"quantity": "largest rise", "definition": "Each method's own largest rise from one state to a later one, between the reactants and the products, among the states that it calculated. In r²SCAN+rVV10 it's from the path's start to the saddle.", "eV": {"r²SCAN+rVV10": 0.04, "HSE06-D3(BJ)": 0.04, "rev-vdW-DF2": 0.0, "RPBE": 0.0}, "agreement": "The slab's 3 methods with dispersion span 0.04 eV.", "zero_point_term_to_add_eV": {"r²SCAN+rVV10": -0.03}}, {"quantity": "adsorption energy, with a bond of the step's already formed", "definition": "The energy of the path's start less that of the reactants apart. In that state Si27–C303 formed already, so the step has begun. Only places near the reacting sites were searched.", "eV": {"r²SCAN+rVV10": -0.99, "HSE06-D3(BJ)": -0.99, "rev-vdW-DF2": -0.89, "RPBE": -0.32}, "agreement": "The slab's 3 methods with dispersion agree on the sign, and span 0.10 eV, or 10% of r²SCAN+rVV10's value. RPBE, without dispersion, has the same sign as r²SCAN+rVV10.", "zero_point_term_to_add_eV": {"r²SCAN+rVV10": 0.04}}, {"quantity": "reaction energy", "definition": "The energy of the path's end less that of the reactants apart. It's negative where the step releases energy. The product is the minimum in which this path ends, and may not be the lowest.", "eV": {"r²SCAN+rVV10": -3.35, "HSE06-D3(BJ)": -3.45, "rev-vdW-DF2": -3.32, "RPBE": -2.67}, "agreement": "The slab's 3 methods with dispersion agree on the sign, and span 0.13 eV, or 4% of r²SCAN+rVV10's value. RPBE, without dispersion, has the same sign as r²SCAN+rVV10.", "zero_point_term_to_add_eV": {"r²SCAN+rVV10": 0.14}}], "notes": ["In the potential, 4 of the 10 paths that were found reached the product with no saddle."], "states": {"about": "All of these are r²SCAN+rVV10's, unless a key names another method. An atom's number is its place in the cell, and a bonded neighbour is any atom within about 1.3 times the sum of the covalent radii, which at a saddle can be a mere contact. Energies count from the surface before the step, with any arriving gas far away. An imaginary wavenumber is from DFT's curvature along a direction that the optimiser's model gave, so its size is a lower limit. Stiff vibrations are the harmonic ones above 1300 cm⁻¹, of the atoms around the reacting bonds alone. Bader's charges are left out where their basins were doubtful, and on a slab with covalent bonds between like atoms, where their signs can mislead. Löwdin's are on another scale, and are too positive by the electrons that their orbitals miss, as their mean shows. Atoms' moments are Hirshfeld's. A slab's gap and edges are those of the whole thin slab at its k-points, surface states and underside included, so they aren't the material's own. Those points omit Γ, so they can overstate even the slab's gap, and serve only to compare states. Where a molecule has no bound empty level, its LUMO is a state of its box. The dipole is the whole cell's, and is positive where its positive end is on top.", "in_order": [{"state": "the surface before the step", "is": "a minimum", "stiff_vibrations_per_cm": [2158, 2165], "bonded_neighbours_Å": {"Si27": "Si59 2.32, Si3 2.34, Si58 2.35", "Si28": "Si59 2.32, Si4 2.34, Si60 2.35"}, "loewdin_charges_e": {"Si27": 0.01, "Si28": 0.01, "mean of all atoms": 0.04}, "moments_muB": {"cell": -2.0, "Si27": -0.59, "Si28": -0.59}, "gap_eV": {"r²SCAN+rVV10": 1.11, "HSE06-D3(BJ)": 1.45}, "band_edges_from_the_vacuum_eV": {"r²SCAN+rVV10": {"highest_filled": -5.06, "lowest_empty": -3.95}, "HSE06-D3(BJ)": {"highest_filled": -5.25, "lowest_empty": -3.8}}, "dipole_e_Å": 0.43}, {"state": "the arriving gas", "is": "a molecule of C₂H₂", "stiff_vibrations_per_cm": [2062, 3416, 3518], "bonded_neighbours_Å": {"C303": "H306 1.06, C304 1.20", "C304": "H305 1.06, C303 1.20"}, "loewdin_charges_e": {"C303": -0.16, "C304": -0.16, "mean of all atoms": 0.05}, "homo_lumo_gap_eV": {"r²SCAN+rVV10": 7.35, "HSE06-D3(BJ)": 7.76}}, {"state": "the path's start", "is": "a minimum", "energy_eV": -0.99, "lengths_Å": {"C303–Si27": 1.9, "C304–Si28": 3.47}, "stiff_vibrations_per_cm": [1589, 2158, 2165, 3057, 3078], "bonded_neighbours_Å": {"Si27": "C303 1.90, Si59 2.33, Si3 2.35, Si58 2.37", "Si28": "Si59 2.32, Si4 2.35, Si60 2.36", "C303": "H306 1.09, C304 1.30, Si27 1.90", "C304": "H305 1.09, C303 1.30"}, "loewdin_charges_e": {"Si27": 0.32, "Si28": -0.01, "C303": -0.39, "C304": -0.12, "mean of all atoms": 0.04}, "moments_muB": {"cell": 0.0, "C304": 0.65, "Si28": -0.5}, "gap_eV": {"r²SCAN+rVV10": 1.22, "HSE06-D3(BJ)": 1.56}, "dipole_e_Å": 0.42}, {"state": "the saddle", "is": "a saddle", "lengths_Å": {"C303–Si27": 1.91, "C304–Si28": 3.13}, "imaginary_wavenumber_per_cm": 463, "stiff_vibrations_per_cm": [1588, 2155, 2162, 3020, 3272], "bonded_neighbours_Å": {"Si27": "C303 1.91, Si59 2.32, Si3 2.35, Si58 2.38", "Si28": "Si59 2.31, Si4 2.35, Si60 2.37", "C303": "H306 1.09, C304 1.29, Si27 1.91", "C304": "H305 1.08, C303 1.29"}, "loewdin_charges_e": {"Si27": 0.31, "Si28": -0.03, "C303": -0.37, "C304": -0.14, "mean of all atoms": 0.04}, "moments_muB": {"cell": 0.0, "C304": 0.51, "Si28": -0.41}, "gap_eV": {"r²SCAN+rVV10": 1.27, "HSE06-D3(BJ)": 1.62}, "dipole_e_Å": 0.48}, {"state": "the path's end", "is": "a minimum", "energy_eV": -3.35, "lengths_Å": {"C303–Si27": 1.91, "C304–Si28": 1.91}, "stiff_vibrations_per_cm": [1441, 2155, 2162, 3084, 3108], "bonded_neighbours_Å": {"Si27": "C303 1.91, Si59 2.31, Si3 2.36, Si58 2.42", "Si28": "C304 1.91, Si59 2.31, Si4 2.36, Si60 2.42", "C303": "H306 1.09, C304 1.36, Si27 1.91", "C304": "H305 1.09, C303 1.36, Si28 1.91"}, "loewdin_charges_e": {"Si27": 0.29, "Si28": 0.29, "C303": -0.35, "C304": -0.35, "mean of all atoms": 0.04}, "gap_eV": {"r²SCAN+rVV10": 1.97, "HSE06-D3(BJ)": 2.42}, "dipole_e_Å": 0.52}]}, "structures": {"about": "Positions in Å of the reacting groups and the atoms that hold them, with the vacuum along +z. The slab is periodic in its plane, so two bonded atoms may be printed a cell apart. The minima and saddles are r²SCAN+rVV10's.", "the path's start": "Si3 8.40 15.44 14.98; Si4 10.80 15.40 15.00; Si27 7.79 13.52 13.77; Si28 11.44 13.54 13.74; Si58 5.78 13.48 12.51; Si59 9.62 13.40 12.32; Si60 13.46 13.47 12.51; C303 7.94 12.10 15.02; C304 9.09 11.65 15.44; H305 10.16 11.76 15.27; H306 7.01 11.70 15.44", "the saddle": "Si3 8.40 15.44 14.97; Si4 10.80 15.40 14.99; Si27 7.83 13.53 13.74; Si28 11.41 13.49 13.76; Si58 5.78 13.46 12.53; Si59 9.63 13.42 12.28; Si60 13.43 13.46 12.53; C303 8.17 12.12 14.99; C304 9.35 11.74 15.36; H305 10.42 11.64 15.39; H306 7.30 11.68 15.48", "the path's end": "Si3 8.41 15.44 14.98; Si4 10.80 15.44 14.98; Si27 7.97 13.47 13.76; Si28 11.25 13.47 13.76; Si58 5.84 13.40 12.60; Si59 9.61 13.54 12.14; Si60 13.37 13.40 12.60; C303 8.93 12.20 14.82; C304 10.29 12.20 14.82; H305 10.80 11.57 15.54; H306 8.42 11.57 15.54"}, "notes_on_the_results": {"doubts": ["The total spin changes between the reactants apart and the path's start. The crossing between the spin states wasn't calculated, and may lie higher or slow the step."]}, "run_times": ["relaxations with the learned potential PET-MAD and D3(BJ) (302 atoms): 51 s on 8 vCPUs (AMD EPYC).", "r²SCAN+rVV10 relaxation in our DFT code, with the learned potential PET-MAD choosing the steps, 2 runs (302 atoms): 612 to 679 s each on 16 vCPUs (AMD EPYC).", "a run of our DFT code that needed more memory, 20 runs (302 to 306 atoms): 166 to 1,188 s each on 16 vCPUs (AMD EPYC, Intel Xeon).", "r²SCAN+rVV10 single point in our DFT code, with a search for lower electronic states, 9 runs (302 to 306 atoms): 571 to 845 s each on 32 vCPUs (AMD EPYC, Intel Xeon).", "r²SCAN+rVV10 single point in our DFT code, with a search for lower electronic states (302 atoms): 1,069 s on 16 vCPUs (AMD EPYC).", "search for the step's paths with the learned potential PET-MAD and D3(BJ) (306 atoms): 5,122 s on 16 vCPUs (AMD EPYC).", "r²SCAN+rVV10 relaxation in our DFT code, with the learned potential PET-MAD choosing the steps, 5 runs (302 to 306 atoms): 446 to 1,835 s each on 32 vCPUs (AMD EPYC, Intel Xeon).", "r²SCAN+rVV10 relaxation of a molecule in our DFT code, with the learned potential PET-MAD choosing the steps (4 atoms): 30 s on 8 vCPUs (AMD EPYC).", "r²SCAN+rVV10 single point of a molecule in our DFT code, with a search for lower electronic states (4 atoms): 27 s on 8 vCPUs (AMD EPYC).", "r²SCAN+rVV10 search for saddles and their ends in our DFT code, with the learned potential PET-MAD choosing the steps (306 atoms): 6,029 s on 32 vCPUs (AMD EPYC).", "rev-vdW-DF2 single point of a molecule in our DFT code, with a search for lower electronic states (4 atoms): 10 s on 8 vCPUs (AMD EPYC).", "RPBE single point of a molecule in our DFT code, with a search for lower electronic states (4 atoms): 5 s on 8 vCPUs (AMD EPYC).", "HSE06-D3(BJ) single point of a molecule in our DFT code, with a search for lower electronic states (4 atoms): 11 s on 8 vCPUs (AMD EPYC).", "rev-vdW-DF2 single point in our DFT code, with a search for lower electronic states (302 atoms): 524 s on 32 vCPUs (AMD EPYC).", "RPBE single point in our DFT code, with a search for lower electronic states (302 atoms): 738 s on 16 vCPUs (AMD EPYC).", "HSE06-D3(BJ) single point in our DFT code, with a search for lower electronic states (302 atoms): 44 s on one H200.", "rev-vdW-DF2 single points on 3 structures in our DFT code, with a search for lower electronic states (306 atoms): 1,678 s on 32 vCPUs (Intel Xeon).", "RPBE single points on 3 structures in our DFT code, with a search for lower electronic states (306 atoms): 1,798 s on 16 vCPUs (AMD EPYC).", "HSE06-D3(BJ) single points on 3 structures in our DFT code, with a search for lower electronic states (306 atoms): 144 s on one H200.", "r²SCAN+rVV10 force constants by finite differences in our DFT code (306 atoms): 3,895 s on 16 vCPUs (AMD EPYC).", "r²SCAN+rVV10 force constants by finite differences in our DFT code (4 atoms): 42 s on 8 vCPUs (AMD EPYC).", "r²SCAN+rVV10 force constants by finite differences in our DFT code, 3 runs (302 to 306 atoms): 2,759 to 4,375 s each on 32 vCPUs (AMD EPYC)."]}